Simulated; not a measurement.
{"series": "Core levels of the products of the adsorption of HfCp(NMe2)3 on hydroxylated SiO₂", "what_changes": "its form and face", "about": "These values are gathered from the members' own records, and the series may have further members that aren't given here. A pair of members is compared in the methods that have both. The methods disagree on it if two put it in opposite orders, each by more than any stated margin, and it's otherwise too close to tell if one is within that margin. Signs are counted likewise. A percentage is null where the mean size is within the margin. Agreement between methods doesn't show that they're right.", "quantities": [{"quantity": "Hf 4f7/2 binding energy from the clean face's vacuum level, in eV", "methods_and_checks": ["Plane-wave PAW DFT in VASP 6.6.1, as the difference of total energies with and without a core hole, corrected on a surface for the hole's periodic images. Each functional takes the same structure, which r²SCAN+rVV10 in our DFT code relaxed, mostly from a learned potential's proposal. Each element's binding energies are tied to one measured line, so the functionals' agreement on their size shows little, and it's their changes between members that test them. The runs have a frozen core, and on our test molecules r²SCAN's 2p shifts of Al, Si, P and S were on average 6 to 7% larger than all-electron PySCF's, by up to 0.6 eV, and some metals' were off by as large a share or more. A small shift whose initial- and final-state parts nearly cancel can be off by a larger one. A member with unlike atoms of an element gives the sort that its note names. Unless the quantity names an element, that atom can be of another element from one member to the next, as the one that binds comes first. Outside metals each face has its own zero, its vacuum level, so a change of binding energy between faces includes that of their potentials, and spectra wouldn't show it as it stands. Members can differ in their site and coverage, and their own records have the known errors."], "members": [{"member": "α-quartz SiO₂(0001) with 9.7 geminal silanols per nm²", "note": "4f7/2 of Hf in C11H25HfN3, bonded to 3 N and 5 C, and to O of the surface; its sort is unchecked against measurements", "r²SCAN": 22.25, "HSE06": 22.22, "PBEsol": 21.9}, {"member": "amorphous SiO₂ with 4.1 OH per nm²", "note": "4f7/2 of Hf in C11H24HfN3, bonded to 3 N and 5 C, and to O of the surface; its sort is unchecked against measurements", "r²SCAN": 21.19, "HSE06": 21.15, "PBEsol": 20.86}], "agreement": {"margin": 0.1, "all methods": {"on_each_member's_sign": {"agree": 2, "disagree": 0}, "on_each_pair's_order": {"agree": 1, "disagree": 0}}, "HSE06 against r²SCAN": {"on_each_member's_sign": {"agree": 2, "disagree": 0}, "on_each_pair's_order": {"agree": 1, "disagree": 0}, "mean_difference": -0.035, "mean_absolute_difference_as_percent_of_the_mean_size": 0.2, "mean_absolute_difference_in_changes_between_members_as_percent_of_their_mean_size": 0.9}, "PBEsol against r²SCAN": {"on_each_member's_sign": {"agree": 2, "disagree": 0}, "on_each_pair's_order": {"agree": 1, "disagree": 0}, "mean_difference": -0.34, "mean_absolute_difference_as_percent_of_the_mean_size": 1.6, "mean_absolute_difference_in_changes_between_members_as_percent_of_their_mean_size": 1.9}}}, {"quantity": "shift from free HfCp(NMe2)3's Hf bonded to 3 N and 5 C, in eV", "methods_and_checks": ["Plane-wave PAW DFT in VASP 6.6.1, as the difference of total energies with and without a core hole, corrected on a surface for the hole's periodic images. Each functional takes the same structure, which r²SCAN+rVV10 in our DFT code relaxed, mostly from a learned potential's proposal. Each element's binding energies are tied to one measured line, so the functionals' agreement on their size shows little, and it's their changes between members that test them. The runs have a frozen core, and on our test molecules r²SCAN's 2p shifts of Al, Si, P and S were on average 6 to 7% larger than all-electron PySCF's, by up to 0.6 eV, and some metals' were off by as large a share or more. A small shift whose initial- and final-state parts nearly cancel can be off by a larger one. A member with unlike atoms of an element gives the sort that its note names. Unless the quantity names an element, that atom can be of another element from one member to the next, as the one that binds comes first. Outside metals each face has its own zero, its vacuum level, so a change of binding energy between faces includes that of their potentials, and spectra wouldn't show it as it stands. Members can differ in their site and coverage, and their own records have the known errors."], "members": [{"member": "α-quartz SiO₂(0001) with 9.7 geminal silanols per nm²", "note": "4f7/2 of Hf in C11H25HfN3, bonded to 3 N and 5 C, and to O of the surface; counted from free HfCp(NMe2)3's Hf bonded to 3 N and 5 C; its sort is unchecked against measurements", "r²SCAN": 1.81, "HSE06": 1.83, "PBEsol": 1.73}, {"member": "amorphous SiO₂ with 4.1 OH per nm²", "note": "4f7/2 of Hf in C11H24HfN3, bonded to 3 N and 5 C, and to O of the surface; counted from free HfCp(NMe2)3's Hf bonded to 3 N and 5 C; its sort is unchecked against measurements", "r²SCAN": 0.75, "HSE06": 0.77, "PBEsol": 0.69}], "agreement": {"margin": 0.1, "all methods": {"on_each_member's_sign": {"agree": 2, "disagree": 0}, "on_each_pair's_order": {"agree": 1, "disagree": 0}}, "HSE06 against r²SCAN": {"on_each_member's_sign": {"agree": 2, "disagree": 0}, "on_each_pair's_order": {"agree": 1, "disagree": 0}, "mean_difference": 0.02, "mean_absolute_difference_as_percent_of_the_mean_size": 1.6, "mean_absolute_difference_in_changes_between_members_as_percent_of_their_mean_size": 0.0}, "PBEsol against r²SCAN": {"on_each_member's_sign": {"agree": 2, "disagree": 0}, "on_each_pair's_order": {"agree": 1, "disagree": 0}, "mean_difference": -0.07, "mean_absolute_difference_as_percent_of_the_mean_size": 5.5, "mean_absolute_difference_in_changes_between_members_as_percent_of_their_mean_size": 1.9}}}, {"quantity": "N 1s binding energy from the clean face's vacuum level, in eV", "methods_and_checks": ["Plane-wave PAW DFT in VASP 6.6.1, as the difference of total energies with and without a core hole, corrected on a surface for the hole's periodic images. Each functional takes the same structure, which r²SCAN+rVV10 in our DFT code relaxed, mostly from a learned potential's proposal. Each element's binding energies are tied to one measured line, so the functionals' agreement on their size shows little, and it's their changes between members that test them. The runs have a frozen core, and on our test molecules r²SCAN's 2p shifts of Al, Si, P and S were on average 6 to 7% larger than all-electron PySCF's, by up to 0.6 eV, and some metals' were off by as large a share or more. A small shift whose initial- and final-state parts nearly cancel can be off by a larger one. A member with unlike atoms of an element gives the sort that its note names. Unless the quantity names an element, that atom can be of another element from one member to the next, as the one that binds comes first. Outside metals each face has its own zero, its vacuum level, so a change of binding energy between faces includes that of their potentials, and spectra wouldn't show it as it stands. Members can differ in their site and coverage, and their own records have the known errors."], "members": [{"member": "α-quartz SiO₂(0001) with 9.7 geminal silanols per nm²", "note": "1s of N in C11H25HfN3, bonded to H, 2 C and Hf; the mean of 1 at 405.35 and 1 at 406.12 in r²SCAN; its sort is unchecked against measurements", "r²SCAN": 405.74, "HSE06": 405.84, "PBEsol": 405.77}, {"member": "amorphous SiO₂ with 4.1 OH per nm²", "note": "1s of N in C11H24HfN3, bonded to H, 2 C and Hf; its sort is unchecked against measurements", "r²SCAN": 405.05, "HSE06": 405.11, "PBEsol": 405.07}], "agreement": {"margin": 0.1, "all methods": {"on_each_member's_sign": {"agree": 2, "disagree": 0}, "on_each_pair's_order": {"agree": 1, "disagree": 0}}, "HSE06 against r²SCAN": {"on_each_member's_sign": {"agree": 2, "disagree": 0}, "on_each_pair's_order": {"agree": 1, "disagree": 0}, "mean_difference": 0.08, "mean_absolute_difference_as_percent_of_the_mean_size": 0.0, "mean_absolute_difference_in_changes_between_members_as_percent_of_their_mean_size": 5.8}, "PBEsol against r²SCAN": {"on_each_member's_sign": {"agree": 2, "disagree": 0}, "on_each_pair's_order": {"agree": 1, "disagree": 0}, "mean_difference": 0.025, "mean_absolute_difference_as_percent_of_the_mean_size": 0.0, "mean_absolute_difference_in_changes_between_members_as_percent_of_their_mean_size": 1.4}}}, {"quantity": "shift from free HfCp(NMe2)3's N bonded to 2 C and Hf, in eV", "methods_and_checks": ["Plane-wave PAW DFT in VASP 6.6.1, as the difference of total energies with and without a core hole, corrected on a surface for the hole's periodic images. Each functional takes the same structure, which r²SCAN+rVV10 in our DFT code relaxed, mostly from a learned potential's proposal. Each element's binding energies are tied to one measured line, so the functionals' agreement on their size shows little, and it's their changes between members that test them. The runs have a frozen core, and on our test molecules r²SCAN's 2p shifts of Al, Si, P and S were on average 6 to 7% larger than all-electron PySCF's, by up to 0.6 eV, and some metals' were off by as large a share or more. A small shift whose initial- and final-state parts nearly cancel can be off by a larger one. A member with unlike atoms of an element gives the sort that its note names. Unless the quantity names an element, that atom can be of another element from one member to the next, as the one that binds comes first. Outside metals each face has its own zero, its vacuum level, so a change of binding energy between faces includes that of their potentials, and spectra wouldn't show it as it stands. Members can differ in their site and coverage, and their own records have the known errors."], "members": [{"member": "α-quartz SiO₂(0001) with 9.7 geminal silanols per nm²", "note": "1s of N in C11H25HfN3, bonded to H, 2 C and Hf; the mean of 1 at 2.47 and 1 at 3.25 in r²SCAN; counted from free HfCp(NMe2)3's N bonded to 2 C and Hf (the mean of 3 such atoms, at 402.88 eV in r²SCAN, which lie from 402.71 to 402.98); its sort is unchecked against measurements", "r²SCAN": 2.86, "HSE06": 2.96, "PBEsol": 2.69}, {"member": "amorphous SiO₂ with 4.1 OH per nm²", "note": "1s of N in C11H24HfN3, bonded to H, 2 C and Hf; counted from free HfCp(NMe2)3's N bonded to 2 C and Hf (the mean of 3 such atoms, at 402.88 eV in r²SCAN, which lie from 402.71 to 402.98); its sort is unchecked against measurements", "r²SCAN": 2.17, "HSE06": 2.24, "PBEsol": 1.99}], "agreement": {"margin": 0.1, "all methods": {"on_each_member's_sign": {"agree": 2, "disagree": 0}, "on_each_pair's_order": {"agree": 1, "disagree": 0}}, "HSE06 against r²SCAN": {"on_each_member's_sign": {"agree": 2, "disagree": 0}, "on_each_pair's_order": {"agree": 1, "disagree": 0}, "mean_difference": 0.085, "mean_absolute_difference_as_percent_of_the_mean_size": 3.4, "mean_absolute_difference_in_changes_between_members_as_percent_of_their_mean_size": 4.3}, "PBEsol against r²SCAN": {"on_each_member's_sign": {"agree": 2, "disagree": 0}, "on_each_pair's_order": {"agree": 1, "disagree": 0}, "mean_difference": -0.175, "mean_absolute_difference_as_percent_of_the_mean_size": 7.0, "mean_absolute_difference_in_changes_between_members_as_percent_of_their_mean_size": 1.4}}}, {"quantity": "C 1s binding energy from the clean face's vacuum level, in eV", "methods_and_checks": ["Plane-wave PAW DFT in VASP 6.6.1, as the difference of total energies with and without a core hole, corrected on a surface for the hole's periodic images. Each functional takes the same structure, which r²SCAN+rVV10 in our DFT code relaxed, mostly from a learned potential's proposal. Each element's binding energies are tied to one measured line, so the functionals' agreement on their size shows little, and it's their changes between members that test them. The runs have a frozen core, and on our test molecules r²SCAN's 2p shifts of Al, Si, P and S were on average 6 to 7% larger than all-electron PySCF's, by up to 0.6 eV, and some metals' were off by as large a share or more. A small shift whose initial- and final-state parts nearly cancel can be off by a larger one. A member with unlike atoms of an element gives the sort that its note names. Unless the quantity names an element, that atom can be of another element from one member to the next, as the one that binds comes first. Outside metals each face has its own zero, its vacuum level, so a change of binding energy between faces includes that of their potentials, and spectra wouldn't show it as it stands. Members can differ in their site and coverage, and their own records have the known errors."], "members": [{"member": "α-quartz SiO₂(0001) with 9.7 geminal silanols per nm²", "note": "1s of C in C11H25HfN3, bonded to 3 H and N; the mean of 5 at 291.83 and 1 at 292.36 in r²SCAN; its sort is unchecked against measurements", "r²SCAN": 291.92, "HSE06": 291.97, "PBEsol": 291.83}, {"member": "amorphous SiO₂ with 4.1 OH per nm²", "note": "1s of C in C11H24HfN3, bonded to 3 H and N; its sort is unchecked against measurements", "r²SCAN": 290.43, "HSE06": 290.44, "PBEsol": 290.39}], "agreement": {"margin": 0.1, "all methods": {"on_each_member's_sign": {"agree": 2, "disagree": 0}, "on_each_pair's_order": {"agree": 1, "disagree": 0}}, "HSE06 against r²SCAN": {"on_each_member's_sign": {"agree": 2, "disagree": 0}, "on_each_pair's_order": {"agree": 1, "disagree": 0}, "mean_difference": 0.03, "mean_absolute_difference_as_percent_of_the_mean_size": 0.0, "mean_absolute_difference_in_changes_between_members_as_percent_of_their_mean_size": 2.7}, "PBEsol against r²SCAN": {"on_each_member's_sign": {"agree": 2, "disagree": 0}, "on_each_pair's_order": {"agree": 1, "disagree": 0}, "mean_difference": -0.065, "mean_absolute_difference_as_percent_of_the_mean_size": 0.0, "mean_absolute_difference_in_changes_between_members_as_percent_of_their_mean_size": 3.4}}}, {"quantity": "shift from free HfCp(NMe2)3's C bonded to 3 H and N, in eV", "methods_and_checks": ["Plane-wave PAW DFT in VASP 6.6.1, as the difference of total energies with and without a core hole, corrected on a surface for the hole's periodic images. Each functional takes the same structure, which r²SCAN+rVV10 in our DFT code relaxed, mostly from a learned potential's proposal. Each element's binding energies are tied to one measured line, so the functionals' agreement on their size shows little, and it's their changes between members that test them. The runs have a frozen core, and on our test molecules r²SCAN's 2p shifts of Al, Si, P and S were on average 6 to 7% larger than all-electron PySCF's, by up to 0.6 eV, and some metals' were off by as large a share or more. A small shift whose initial- and final-state parts nearly cancel can be off by a larger one. A member with unlike atoms of an element gives the sort that its note names. Unless the quantity names an element, that atom can be of another element from one member to the next, as the one that binds comes first. Outside metals each face has its own zero, its vacuum level, so a change of binding energy between faces includes that of their potentials, and spectra wouldn't show it as it stands. Members can differ in their site and coverage, and their own records have the known errors."], "members": [{"member": "α-quartz SiO₂(0001) with 9.7 geminal silanols per nm²", "note": "1s of C in C11H25HfN3, bonded to 3 H and N; the mean of 5 at 1.08 and 1 at 1.61 in r²SCAN; counted from free HfCp(NMe2)3's C bonded to 3 H and N; its sort is unchecked against measurements", "r²SCAN": 1.17, "HSE06": 1.2, "PBEsol": 1.1}, {"member": "amorphous SiO₂ with 4.1 OH per nm²", "note": "1s of C in C11H24HfN3, bonded to 3 H and N; counted from free HfCp(NMe2)3's C bonded to 3 H and N; its sort is unchecked against measurements", "r²SCAN": -0.32, "HSE06": -0.33, "PBEsol": -0.34}], "agreement": {"margin": 0.1, "all methods": {"on_each_member's_sign": {"agree": 2, "disagree": 0}, "on_each_pair's_order": {"agree": 1, "disagree": 0}}, "HSE06 against r²SCAN": {"on_each_member's_sign": {"agree": 2, "disagree": 0}, "on_each_pair's_order": {"agree": 1, "disagree": 0}, "mean_difference": 0.01, "mean_absolute_difference_as_percent_of_the_mean_size": 2.7, "mean_absolute_difference_in_changes_between_members_as_percent_of_their_mean_size": 2.7}, "PBEsol against r²SCAN": {"on_each_member's_sign": {"agree": 2, "disagree": 0}, "on_each_pair's_order": {"agree": 1, "disagree": 0}, "mean_difference": -0.045, "mean_absolute_difference_as_percent_of_the_mean_size": 6.0, "mean_absolute_difference_in_changes_between_members_as_percent_of_their_mean_size": 3.4}}}, {"quantity": "shift from free HfCp(NMe2)3's C bonded to H, 2 C and Hf, in eV", "methods_and_checks": ["Plane-wave PAW DFT in VASP 6.6.1, as the difference of total energies with and without a core hole, corrected on a surface for the hole's periodic images. Each functional takes the same structure, which r²SCAN+rVV10 in our DFT code relaxed, mostly from a learned potential's proposal. Each element's binding energies are tied to one measured line, so the functionals' agreement on their size shows little, and it's their changes between members that test them. The runs have a frozen core, and on our test molecules r²SCAN's 2p shifts of Al, Si, P and S were on average 6 to 7% larger than all-electron PySCF's, by up to 0.6 eV, and some metals' were off by as large a share or more. A small shift whose initial- and final-state parts nearly cancel can be off by a larger one. A member with unlike atoms of an element gives the sort that its note names. Unless the quantity names an element, that atom can be of another element from one member to the next, as the one that binds comes first. Outside metals each face has its own zero, its vacuum level, so a change of binding energy between faces includes that of their potentials, and spectra wouldn't show it as it stands. Members can differ in their site and coverage, and their own records have the known errors."], "members": [{"member": "α-quartz SiO₂(0001) with 9.7 geminal silanols per nm²", "note": "1s of C in C11H25HfN3, bonded to H, 2 C and Hf; counted from free HfCp(NMe2)3's C bonded to H, 2 C and Hf; its sort is unchecked against measurements", "r²SCAN": 1.04, "HSE06": 1.06, "PBEsol": 0.99}, {"member": "amorphous SiO₂ with 4.1 OH per nm²", "note": "1s of C in C11H24HfN3, bonded to H, 2 C and Hf; counted from free HfCp(NMe2)3's C bonded to H, 2 C and Hf; its sort is unchecked against measurements", "r²SCAN": 0.24, "HSE06": 0.25, "PBEsol": 0.21}], "agreement": {"margin": 0.1, "all methods": {"on_each_member's_sign": {"agree": 2, "disagree": 0}, "on_each_pair's_order": {"agree": 1, "disagree": 0}}, "HSE06 against r²SCAN": {"on_each_member's_sign": {"agree": 2, "disagree": 0}, "on_each_pair's_order": {"agree": 1, "disagree": 0}, "mean_difference": 0.015, "mean_absolute_difference_as_percent_of_the_mean_size": 2.3, "mean_absolute_difference_in_changes_between_members_as_percent_of_their_mean_size": 1.3}, "PBEsol against r²SCAN": {"on_each_member's_sign": {"agree": 2, "disagree": 0}, "on_each_pair's_order": {"agree": 1, "disagree": 0}, "mean_difference": -0.04, "mean_absolute_difference_as_percent_of_the_mean_size": 6.3, "mean_absolute_difference_in_changes_between_members_as_percent_of_their_mean_size": 2.5}}}, {"quantity": "shift from the substrate's own line, of a surface atom that the species has changed, in eV", "methods_and_checks": ["Plane-wave PAW DFT in VASP 6.6.1, as the difference of total energies with and without a core hole, corrected on a surface for the hole's periodic images. Each functional takes the same structure, which r²SCAN+rVV10 in our DFT code relaxed, mostly from a learned potential's proposal. Each element's binding energies are tied to one measured line, so the functionals' agreement on their size shows little, and it's their changes between members that test them. The runs have a frozen core, and on our test molecules r²SCAN's 2p shifts of Al, Si, P and S were on average 6 to 7% larger than all-electron PySCF's, by up to 0.6 eV, and some metals' were off by as large a share or more. A small shift whose initial- and final-state parts nearly cancel can be off by a larger one. A member with unlike atoms of an element gives the sort that its note names. Unless the quantity names an element, that atom can be of another element from one member to the next, as the one that binds comes first. Outside metals each face has its own zero, its vacuum level, so a change of binding energy between faces includes that of their potentials, and spectra wouldn't show it as it stands. Members can differ in their site and coverage, and their own records have the known errors."], "members": [{"member": "α-quartz SiO₂(0001) with 9.7 geminal silanols per nm²", "note": "1s of surface O bonded to Si, and to Hf of the species; its sort is unchecked against measurements", "r²SCAN": -1.47, "HSE06": -1.49, "PBEsol": -1.37}, {"member": "amorphous SiO₂ with 4.1 OH per nm²", "note": "1s of surface O bonded to Si, and to Hf of the species; its sort is unchecked against measurements", "r²SCAN": -1.91, "HSE06": -1.91, "PBEsol": -1.83}], "agreement": {"margin": 0.1, "all methods": {"on_each_member's_sign": {"agree": 2, "disagree": 0}, "on_each_pair's_order": {"agree": 1, "disagree": 0}}, "HSE06 against r²SCAN": {"on_each_member's_sign": {"agree": 2, "disagree": 0}, "on_each_pair's_order": {"agree": 1, "disagree": 0}, "mean_difference": -0.01, "mean_absolute_difference_as_percent_of_the_mean_size": 0.6, "mean_absolute_difference_in_changes_between_members_as_percent_of_their_mean_size": 4.5}, "PBEsol against r²SCAN": {"on_each_member's_sign": {"agree": 2, "disagree": 0}, "on_each_pair's_order": {"agree": 1, "disagree": 0}, "mean_difference": 0.09, "mean_absolute_difference_as_percent_of_the_mean_size": 5.3, "mean_absolute_difference_in_changes_between_members_as_percent_of_their_mean_size": 4.5}}}]}